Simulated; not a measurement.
{"formula": "NpO2", "space_group": "Fm-3m", "property": "infrared spectrum", "method": {"name": "r²SCAN, from the harmonic vibrations at Γ and the Born charges, with those charges from Berry phases, and with the electronic permittivity in HSE06", "program": "dft", "known_error": "In our tests of r²SCAN on 200 measured infrared and Raman lines of 41 crystals, half of the frequencies were within 1.6% and nine in ten within 7%, soft ones worst, but no intensity was compared with a measurement; none of those tests was on a magnet."}, "notes": ["In our tests HSE06's electronic permittivity was 5% below the measured one in MnO, and 7 to 25% below PBEsol+U's in four oxides.", "By symmetry, the optical modes are T2g, seen in Raman spectra alone; and T1u, seen in infrared spectra alone.", "The lines are at their harmonic, transverse frequencies. Stability away from Γ wasn't calculated. Intensities are areas, averaged over directions and for a mole of the formula as it's written. A relative one has the largest as 100, and is null where symmetry forbids the line. Only the main shares of the kinetic energy are given.", "The values leave out spin–orbit coupling.", "The remaining notes are on the crystal's structure and ground state.", "A partly filled 5f shell has several states in r²SCAN, and a calculation can end in one that is up to 0.1 eV per atom above the lowest, with another gap and another ranking of the magnetic orders.", "The ground state's moments on neptunium are the spins alone, without the orbital moments that spin–orbit coupling brings. The real moments on neptunium, and their order, may be quite different, or they may vanish.", "r²SCAN puts the filled 5f levels of neptunium too high and the empty ones too low, so the real gap may be much wider than r²SCAN's, as it was by 1.5 to 2 eV in our tests of three dioxides.", "With spin–orbit coupling a gap in r²SCAN is usually too narrow, so it needn't be nearer the real one than the gap without.", "r²SCAN can choose the wrong magnetic order, or give one to a crystal that really has none."], "values": {"infrared_active_lines": 1, "strongest_line_cm-1": 299, "its_intensity_km_per_mol": 3053, "total_intensity_km_per_mol": 3053, "highest_polar_longitudinal_frequency_cm-1": 584, "lines": [{"frequency_cm-1": 299, "symmetry": "T1u", "relative_intensity": 100, "raman_active": false, "kinetic_energy": "O 88%"}, {"frequency_cm-1": 441, "symmetry": "T2g", "relative_intensity": null, "raman_active": true, "kinetic_energy": "O 100%"}]}, "measured": ["Measured: zone-centre LO phonon 568 cm⁻¹ (1LO Raman band, Raman spectroscopy)."], "structure": {"cell": {"a": 5.429}, "sites": [["Np", "4a", 0, 0, 0], ["O", "8c", 0.25, 0.25, 0.25]], "relaxed_in": "r²SCAN", "starting_structure": "a measured one from the Crystallography Open Database"}, "ground_state": {"method": "r²SCAN", "program": "dft", "energy_above_hull_meV_per_atom": 0, "magnetic_order": "ferromagnetic"}, "notes_on_the_results": {"notes": ["The Born charges, as means over directions and each element's atoms, are 5.43 for Np and −2.71 for O. A flat surface's strongest phonon polariton, at which the permittivity is −1, lies at 548 cm⁻¹."]}, "run_times": {"this_property": ["r²SCAN finite-difference Γ-point phonons with their ground state (3 atoms, 8×8×8 k-mesh, spin-polarised): 19 s on 4 vCPUs (AMD EPYC).", "r²SCAN single point with Berry-phase polarisation, 3 runs (3 atoms, 10×10×10 k-mesh, spin-polarised): 11 to 36 s each on 4 vCPUs (AMD EPYC), summing to 68 s.", "HSE06 single point (3 atoms, 6×6×6 k-mesh, spin-polarised): 16 s on 16 vCPUs (AMD EPYC).", "HSE06 DFPT permittivity and Born charges with their ground state (3 atoms, 6×6×6 k-mesh, spin-polarised): 44 s on 16 vCPUs (AMD EPYC).", "Together these used 22 vCPU-minutes."]}}